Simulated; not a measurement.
{"formula": "YCo4Au3O12", "space_group": "Im-3", "property": "Bader charges", "method": {"name": "r²SCAN+U (U = 2.3 eV on Co), with Bader's analysis of the density", "program": "our DFT code", "known_error": "In our tests on over 100 crystals, our DFT code's and VASP's mean charges of an element differed by 0.01 e in the median, and by about 0.3 e at most, in perchlorates, where our DFT code's match a calculation with all the electrons."}, "notes": ["A Bader charge is not an oxidation state: in a salt it's usually smaller, and in an alloy it also counts how the atoms share the space.", "Our own script averages the atoms' charges, and gives any maximum of the density on a bond between two like atoms of a non-metal or metalloid to those atoms.", "The values leave out spin–orbit coupling.", "The remaining notes are on the crystal's structure and ground state.", "In a compound of low-spin Fe, Co or Ni without moments, the gap in r²SCAN+U can be too wide as well as too narrow."], "structure": {"cell": {"a": 7.317}, "sites": [["Y", "2a", 0, 0, 0], ["Co", "8c", 0.25, 0.25, 0.25], ["Au", "6b", 0, 0.5, 0.5], ["O", "24g", 0, 0.1765, 0.2913]], "relaxed_in": "r²SCAN+U (U = 2.3 eV on Co)", "starting_structure": "a calculated one from the Open Quantum Materials Database"}, "values": {"mean_charges_e": {"Y": 2.28, "Co": 1.54, "Au": 1.26, "O": -1.02}, "mean_basin_volumes_Å3": {"Y": 11.2, "Co": 7.2, "Au": 14.3, "O": 9.4}}, "ground_state": {"method": "r²SCAN+U", "program": "our DFT code", "energy_above_hull_meV_per_atom": 12, "magnetic_order": "none"}, "run_times": {"this_property": ["Our DFT code, r²SCAN+U single point with Bader charges (20 atoms, 192 k-points): 57 s on 4 vCPUs (Intel Xeon)."]}}